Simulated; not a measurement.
{"formula": "PuPS4", "space_group": "P-1", "property": "band gap", "method": {"name": "HSE06, without phonons or spin–orbit coupling", "program": "dft", "known_error": "We have no test on such magnets, and in our tests on four magnetic dioxides of actinides HSE06 missed the measured gap by 0.3 eV on average."}, "notes": ["The least direct gap is taken within one spin.", "HSE06's band edges were sought on its k-mesh, at points where the ground state's bands lie at or near their edges, and where its own levels pointed to a narrower gap. So a place that symmetry doesn't fix is usually taken from those bands, and is only rough.", "Spin–orbit coupling, which is left out, splits a partly filled f shell, and may change this gap markedly.", "Coordinates of k are in the reciprocal axes of the conventional cell.", "The remaining notes are on the crystal's structure and ground state.", "A partly filled 5f shell has several states in r²SCAN, and a calculation can end in one that is up to 0.1 eV per atom above the lowest, with another gap and another ranking of the magnetic orders.", "r²SCAN puts the filled 5f levels of plutonium too high and the empty ones too low, so the real gap may be much wider than r²SCAN's.", "r²SCAN+rVV10 can choose the wrong magnetic order, or give one to a crystal that really has none."], "caution": "The crystal's structure or ground state is in some doubt; see the notes after the results.", "values": {"band_gap_eV": 2.71, "gap_type": "indirect, but nearly direct", "valence_top_at": "Γ", "conduction_bottom_at": "near k = (0, 0, 0.33)", "least_direct_gap_eV": 2.73, "least_direct_gap_at": "Γ", "band_gap_with_spin_orbit_eV": null}, "structure": {"cell": {"a": 6.542, "b": 6.509, "c": 6.857, "alpha": 86.42, "beta": 86.75, "gamma": 84.39}, "sites": [["Pu", "2i", 0.2169, 0.214, 0.0672], ["P", "2i", 0.2951, 0.7576, 0.7876], ["S", "2i", 0.0973, 0.0182, 0.7359], ["S", "2i", 0.1146, 0.5223, 0.7543], ["S", "2i", 0.3669, 0.7595, 0.079], ["S", "2i", 0.4489, 0.2578, 0.3871]], "relaxed_in": "r²SCAN+rVV10", "starting_structure": "a calculated one from the Alexandria database"}, "ground_state": {"method": "r²SCAN+rVV10", "program": "dft", "energy_above_hull_meV_per_atom": 5, "band_gap_eV": 0.71, "band_gap_with_spin_orbit_eV": 0.6, "magnetic_order": "ferromagnetic", "kind_of_order_is_decided_in_this_method": false}, "notes_on_the_results": {"notes": ["Both edges belong to the majority spin.", "HSE06 with spin–orbit coupling isn't set up here for magnets. The change that the coupling makes in r²SCAN+rVV10 would leave a gap of 2.60 eV, but what it does to this partly filled shell there needn't hold in HSE06.", "The remaining notes are on the crystal's structure and ground state.", "The crystal lies 5 meV per atom above another structure of this formula, one built by analogy with a form of LuPS₄, in space group P2_1/c.", "The ground state's moments on plutonium are the spins alone, without the orbital moments that spin–orbit coupling brings. The real moments on plutonium, and their order, may be quite different, or they may vanish.", "The magnetic order is undecided, since the lowest states are too close to rank with confidence."]}, "run_times": {"this_property": ["HSE06 single point with band energies, 2 runs (12 atoms, 36 k-points, bands at 9 k-points, spin-polarised): 6.2 to 12 min each on 16 vCPUs.", "PBEsol+U single point, 2 runs (12 atoms, 12 k-points, spin-polarised): 8 to 22 s each on 4 vCPUs (AMD EPYC).", "PBEsol+U search for the lowest filling of the orbitals (12 atoms, 12 k-points, spin-polarised, light settings): 40 s on 4 vCPUs (AMD EPYC).", "Together these used 5.0 vCPU-hours."]}}